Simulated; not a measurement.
{"material": "amorphous SiO₂/largely crystalline HfO₂ with an oxide layer of 75% In and 25% Ca", "family": "dipole layers between amorphous silica and largely crystalline hafnia", "design": {"dopant": "Ca", "codopant": "In", "share": 75}, "added_cations_1e14_per_cm2": {"Ca": 1.81, "In": 5.44}, "method": "Learned potentials made this structure. NEP89 quenched the two films, and PET-MAD relaxed them, and then, with every mass set to 25 u, melted the middle of the stack at 5000 K, held it at 3200 K for 4.5 ps, cooled it to 1400 K in 9 ps and then to 100 K, and relaxed it. r²SCAN at 500 eV (PAW, Γ point, dipole correction) then relaxed it for up to 12 steps, towards 0.12 eV/Å. Atoms tagged 0 stayed where the potentials put them, and those tagged 2 moved as one body. The undoped stacks' and crystalline oxides' values were calculated beforehand in the DFT code, with the same PAW files. A threshold shift is the vacuum step of a blank, which is the same stack with a layer of HfO₂, less this stack's.", "check_against_measurements": "This method missed its check: for six elements, differences between mean shifts were 0.32 V off, where 0.25 was allowed and predicting no change gives 0.44. That supports a large change's direction, and not its size. The other quantities are unchecked. No measured shift was compared for Ca. No measured shift was compared for In.", "limits": "There is no silicon channel, gate metal or fixed charge, and the layer was put at the interface by hand. The potentials have no explicit long-range electrostatics. PET-MAD's energies favour large dipoles more than r²SCAN's do, so it probably exaggerates differences between layers. The slab's free faces can set its gap. The melt's height is fixed by an assumed volume for each oxide, which the added thickness mostly repeats.", "note": "This is one small glass. Its step scatters from glass to glass by 0.6 to 1.2 V, depending on the layer, so only the mean of many is a prediction. A state's shares are as the DFT code divides it among the atoms, and another division would give other shares.", "zero_of_the_shifts": "The blank only adds HfO₂ to HfO₂, which should shift nothing, yet its vacuum step lies 0.26 ± 0.05 V from that of the stack with no layer, for an unknown cause. So the zero of these shifts is unsure by about that much, and those from the blank were mostly more negative than the measured ones.", "threshold_shift_of_all_cells_V": {"mean": -0.485, "standard_error": 0.079, "cells": 127, "mean_from_the_stack_with_no_layer": -0.219}, "r2SCAN": {"vacuum_step_hafnia_less_silica_eV": -1.173, "slab_gap_eV": 2.983, "highest_filled_state_shares": {"Si": 0.0, "O": 0.94, "Hf": 0.05, "In": 0.01, "Ca": 0.0}, "lowest_empty_state_shares": {"Si": 0.03, "O": 0.55, "Hf": 0.02, "In": 0.37, "Ca": 0.02}, "threshold_shift_V": -0.909, "largest_force_left_eV_per_angstrom": 0.072, "dopants": {"Ca": {"effective_coordination_number": 5.98, "oxygen_bond_angstrom": 2.408, "share_of_its_oxygens_on_Si": 0.43, "share_of_its_oxygens_on_Hf": 0.71}, "In": {"effective_coordination_number": 4.75, "oxygen_bond_angstrom": 2.128, "share_of_its_oxygens_on_Si": 0.5, "share_of_its_oxygens_on_Hf": 0.45}}, "Si_O_Si_bridges": 41, "oxygens_on_one_Si": 14, "O_O_bonds": 0}, "structure_from_the_learned_potentials": {"cell_angstrom": [10.5, 10.5, 29.0], "elements": "Si Si Si O O Si O Si O O O O O Si O Si O Si O O O Si O O Si O O O O O Si Si Si O Si Si O Si O O O O Si O Si O O O O O Si Si O O O Si Si O O O Si O O Si O O O O O O O O Hf O O O Hf O O O O O O O O O O O Hf Hf O O O O Hf O Hf Hf Hf Hf Hf O O O O Hf O Hf O Hf Hf O O O O Hf O O Hf O Hf Hf Hf O O Hf Hf O Hf Hf O O O O Hf O O O O O O O O O In O In O In O In O O O O Ca O O In O In Ca O", "tags": "1000001001111010101000100000111111001100000110100011111111101111011010001222122122122221111112211121212112121222112111222112211122122121112212211111111111111111111", "positions_angstrom": [[4.085, 1.76, 14.764], [4.351, 6.326, 8.832], [2.448, 8.462, 7.983], [2.838, 4.144, 6.143], [7.627, 9.33, 5.285], [5.653, 1.527, 7.732], [5.014, 0.878, 9.058], [7.677, 0.293, 5.98], [6.146, 0.677, 6.413], [7.776, 4.707, 16.982], [7.232, 8.409, 11.675], [3.958, 6.53, 10.356], [3.365, 3.255, 15.032], [7.079, 5.138, 6.085], [9.378, 2.111, 12.227], [1.261, 4.443, 6.393], [2.352, 4.243, 10.31], [0.442, 7.311, 6.334], [5.228, 9.613, 12.831], [1.574, 8.473, 6.6], [0.241, 3.421, 5.592], [9.214, 2.897, 5.908], [9.518, 7.292, 12.305], [8.537, 1.519, 5.249], [8.112, 7.9, 5.915], [5.745, 7.101, 8.674], [7.882, 7.853, 7.536], [10.353, 6.924, 7.785], [0.239, 3.225, 10.046], [3.57, 10.267, 10.98], [0.109, 7.49, 9.276], [8.993, 0.759, 11.36], [8.524, 7.611, 11.11], [0.444, 6.085, 10.09], [7.291, 6.694, 8.525], [4.309, 4.074, 6.822], [3.352, 0.803, 15.861], [4.109, 4.767, 14.899], [3.362, 9.729, 8.331], [4.557, 2.524, 7.134], [8.149, 4.062, 5.524], [8.451, 0.153, 7.397], [8.473, 1.536, 8.266], [9.48, 8.381, 9.975], [3.569, 0.342, 9.501], [7.405, 5.312, 7.677], [1.434, 8.405, 9.261], [3.285, 7.091, 7.897], [7.002, 2.208, 8.336], [9.685, 7.836, 5.481], [6.833, 9.659, 12.635], [0.192, 2.832, 12.864], [7.927, 6.495, 10.016], [4.241, 5.032, 13.329], [8.466, 3.194, 14.93], [9.282, 4.57, 14.563], [3.738, 10.243, 12.599], [8.994, 1.094, 9.763], [10.144, 4.347, 13.146], [4.376, 4.826, 8.256], [1.739, 2.673, 10.486], [5.657, 1.848, 15.111], [3.84, 1.249, 13.252], [0.878, 4.648, 9.56], [0.984, 4.418, 8.013], [2.453, 1.572, 9.572], [7.448, 0.459, 11.842], [9.368, 2.627, 7.506], [3.153, 5.817, 15.732], [7.318, 6.586, 5.351], [1.026, 5.926, 5.755], [5.529, 4.662, 5.896], [3.874, 1.091, 18.078], [3.809, 6.326, 21.928], [6.296, 1.079, 23.688], [3.809, 9.825, 21.93], [6.319, 2.996, 19.603], [6.338, 6.326, 21.731], [1.091, 6.322, 21.752], [2.382, 7.646, 19.138], [6.295, 4.577, 23.685], [3.497, 1.072, 23.748], [5.443, 1.048, 19.952], [8.736, 8.073, 23.751], [1.051, 4.572, 23.708], [6.296, 8.082, 23.681], [9.066, 2.819, 21.936], [8.197, 10.121, 18.862], [6.398, 9.648, 19.606], [9.132, 4.474, 18.462], [7.601, 7.808, 19.617], [2.288, 4.62, 19.48], [8.34, 5.864, 14.637], [6.338, 9.832, 21.727], [2.348, 6.323, 23.331], [7.485, 9.737, 14.141], [1.174, 6.218, 19.674], [6.855, 6.321, 15.986], [10.183, 1.07, 22.231], [9.484, 1.029, 18.098], [7.589, 9.824, 23.316], [5.104, 8.09, 20.036], [1.093, 9.824, 21.75], [2.821, 9.823, 17.78], [10.33, 4.474, 20.156], [2.348, 2.821, 23.331], [5.621, 4.682, 15.523], [10.18, 4.57, 22.234], [0.096, 9.62, 18.011], [7.589, 6.323, 23.318], [2.348, 9.823, 23.332], [9.065, 9.821, 21.934], [10.097, 6.309, 18.208], [10.497, 3.029, 17.959], [6.34, 2.822, 21.728], [1.433, 2.815, 19.554], [0.685, 8.397, 15.079], [7.594, 4.74, 19.721], [7.588, 2.82, 23.317], [3.496, 8.073, 23.747], [4.927, 4.575, 22.212], [6.219, 6.28, 19.65], [9.227, 8.206, 18.508], [1.093, 2.817, 21.749], [3.811, 2.824, 21.932], [6.935, 2.827, 16.356], [6.826, 9.523, 16.084], [5.111, 4.543, 20.093], [4.926, 8.077, 22.21], [4.928, 1.075, 22.211], [0.569, 2.167, 14.265], [1.052, 8.074, 23.708], [8.735, 4.57, 23.749], [5.699, 7.965, 15.578], [10.182, 8.073, 22.233], [5.414, 2.592, 17.809], [10.417, 1.225, 19.921], [1.646, 6.688, 12.982], [1.052, 1.074, 23.708], [8.738, 1.069, 23.75], [5.555, 9.909, 17.736], [9.066, 6.322, 21.939], [3.495, 4.574, 23.746], [5.801, 6.424, 17.757], [1.234, 2.876, 16.105], [10.424, 8.047, 20.17], [0.615, 8.57, 12.811], [2.677, 1.089, 19.755], [1.516, 9.95, 16.169], [7.993, 2.548, 18.435], [3.055, 5.756, 11.902], [0.116, 4.765, 15.619], [0.144, 0.989, 16.367], [2.48, 9.489, 13.227], [2.489, 2.509, 17.72], [4.065, 7.844, 17.563], [7.862, 0.912, 16.428], [1.584, 2.489, 12.059], [1.61, 9.629, 19.616], [8.066, 8.108, 16.731], [1.303, 6.405, 14.99], [9.099, 0.978, 14.484], [10.007, 10.21, 12.057]]}, "structure_after_r2SCAN": {"cell_angstrom": [10.5, 10.5, 29.0], "elements": "Si Si Si O O Si O Si O O O O O Si O Si O Si O O O Si O O Si O O O O O Si Si Si O Si Si O Si O O O O Si O Si O O O O O Si Si O O O Si Si O O O Si O O Si O O O O O O O O Hf O O O Hf O O O O O O O O O O O Hf Hf O O O O Hf O Hf Hf Hf Hf Hf O O O O Hf O Hf O Hf Hf O O O O Hf O O Hf O Hf Hf Hf O O Hf Hf O Hf Hf O O O O Hf O O O O O O O O O In O In O In O In O O O O Ca O O In O In Ca O", "tags": "1000001001111010101000100000111111001100000110100011111111101111011010001222122122122221111112211121212112121222112111222112211122122121112212211111111111111111111", "positions_angstrom": [[3.921, 1.242, 14.822], [4.351, 6.326, 8.832], [2.448, 8.462, 7.983], [2.838, 4.144, 6.143], [7.627, 9.33, 5.285], [5.653, 1.527, 7.732], [5.006, 0.89, 9.062], [7.677, 0.293, 5.98], [6.146, 0.677, 6.413], [7.559, 4.071, 17.009], [7.168, 8.19, 11.606], [3.946, 6.454, 10.367], [3.216, 2.732, 15.13], [7.079, 5.138, 6.085], [9.323, 1.862, 12.209], [1.261, 4.443, 6.393], [2.32, 4.12, 10.325], [0.442, 7.311, 6.334], [5.128, 9.312, 12.761], [1.574, 8.473, 6.6], [0.241, 3.421, 5.592], [9.214, 2.897, 5.908], [9.41, 7.012, 12.33], [8.537, 1.519, 5.249], [8.112, 7.9, 5.915], [5.745, 7.101, 8.674], [7.882, 7.853, 7.536], [10.353, 6.924, 7.785], [0.19, 3.159, 10.015], [3.561, 10.18, 10.924], [0.131, 7.433, 9.285], [8.903, 0.526, 11.357], [8.498, 7.428, 11.104], [0.466, 6.027, 10.082], [7.291, 6.694, 8.525], [4.309, 4.074, 6.822], [3.213, 0.218, 15.872], [3.92, 4.242, 14.89], [3.362, 9.729, 8.331], [4.557, 2.524, 7.134], [8.149, 4.062, 5.524], [8.451, 0.153, 7.397], [8.473, 1.536, 8.266], [9.486, 8.254, 10.039], [3.565, 0.33, 9.49], [7.405, 5.312, 7.677], [1.432, 8.379, 9.26], [3.285, 7.091, 7.897], [7.002, 2.208, 8.336], [9.685, 7.836, 5.481], [6.732, 9.382, 12.608], [0.147, 2.47, 12.912], [7.938, 6.364, 9.972], [3.993, 4.477, 13.31], [8.396, 2.627, 14.992], [9.183, 4.034, 14.693], [3.638, 9.922, 12.515], [8.918, 0.976, 9.772], [10.113, 3.964, 13.303], [4.376, 4.826, 8.256], [1.664, 2.572, 10.482], [5.505, 1.298, 15.109], [3.628, 0.855, 13.291], [0.867, 4.577, 9.566], [0.984, 4.418, 8.013], [2.409, 1.509, 9.548], [7.365, 0.225, 11.892], [9.368, 2.627, 7.506], [2.978, 5.32, 15.703], [7.318, 6.586, 5.351], [1.026, 5.926, 5.755], [5.529, 4.662, 5.896], [3.722, 0.413, 18.117], [3.606, 5.604, 21.924], [6.094, 0.358, 23.683], [3.606, 9.104, 21.925], [6.142, 2.31, 19.611], [6.136, 5.605, 21.726], [0.889, 5.6, 21.747], [2.168, 6.957, 19.111], [6.093, 3.856, 23.68], [3.294, 0.351, 23.743], [5.241, 0.342, 19.937], [8.533, 7.352, 23.746], [0.848, 3.851, 23.703], [6.094, 7.361, 23.676], [8.863, 2.098, 21.931], [8.012, 9.451, 18.865], [6.208, 8.936, 19.592], [8.942, 3.795, 18.48], [7.399, 7.113, 19.587], [2.074, 3.925, 19.483], [8.227, 5.311, 14.719], [6.135, 9.111, 21.722], [2.145, 5.602, 23.326], [7.33, 9.302, 14.128], [0.972, 5.526, 19.669], [6.677, 5.719, 15.994], [9.981, 0.349, 22.226], [9.297, 0.359, 18.064], [7.386, 9.103, 23.311], [4.905, 7.387, 20.033], [0.89, 9.103, 21.745], [2.677, 9.156, 17.78], [10.127, 3.761, 20.155], [2.145, 2.1, 23.326], [5.443, 4.147, 15.463], [9.978, 3.849, 22.229], [-0.081, 8.958, 17.98], [7.386, 5.602, 23.313], [2.145, 9.102, 23.327], [8.863, 9.1, 21.929], [9.874, 5.636, 18.236], [10.311, 2.352, 17.953], [6.138, 2.101, 21.723], [1.232, 2.115, 19.572], [0.628, 7.875, 14.995], [7.389, 4.06, 19.721], [7.386, 2.099, 23.312], [3.293, 7.352, 23.742], [4.724, 3.854, 22.207], [6.004, 5.584, 19.64], [9.036, 7.537, 18.51], [0.89, 2.096, 21.744], [3.609, 2.103, 21.927], [6.79, 2.193, 16.375], [6.67, 8.912, 16.057], [4.914, 3.834, 20.081], [4.724, 7.356, 22.205], [4.726, 0.354, 22.206], [0.517, 1.673, 14.245], [0.849, 7.353, 23.703], [8.532, 3.849, 23.744], [5.562, 7.365, 15.508], [9.979, 7.352, 22.228], [5.259, 1.92, 17.807], [10.219, 0.532, 19.904], [1.538, 6.267, 12.899], [0.85, 0.353, 23.703], [8.536, 0.348, 23.745], [5.4, 9.242, 17.71], [8.863, 5.601, 21.934], [3.292, 3.853, 23.741], [5.601, 5.798, 17.745], [1.091, 2.29, 16.146], [10.225, 7.367, 20.165], [0.545, 8.199, 12.784], [2.493, 0.382, 19.783], [1.362, 9.362, 16.207], [7.823, 1.882, 18.453], [3.111, 5.541, 11.885], [0.004, 4.237, 15.747], [-0.027, 0.375, 16.32], [2.422, 9.02, 12.996], [2.307, 1.81, 17.762], [3.839, 7.153, 17.495], [7.727, 0.3, 16.418], [1.508, 2.274, 12.032], [1.419, 8.945, 19.613], [7.885, 7.489, 16.727], [1.132, 5.834, 14.855], [9.023, 0.455, 14.432], [9.857, 9.933, 12.11]]}, "run_times": ["melt and quench of 2 cells with the learned potential PET-MAD, 64 runs (163 atoms): 2,152 to 5,158 s each on 4 vCPUs (AMD EPYC, Intel Xeon).", "r²SCAN relaxation, 127 runs (163 atoms): 127 to 1,056 s each on 16 vCPUs (AMD EPYC, Intel Xeon).", "HSE06 single point, 4 runs (163 atoms): 449 to 488 s each on 16 vCPUs (AMD EPYC)."]}